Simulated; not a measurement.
{"formula": "Zr2CoNi", "space_group": "P-1", "property": "optical response and colour of a metal", "method": {"name": "r²SCAN", "program": "dft", "known_error": "In our tests on 21 metals, its reflectance near 633 nm missed the measured one by 4 percentage points in the median, but by 19 to 28 in copper, TiN and AuAl₂, and in an earlier test by 38 in VN."}, "notes": ["The spectrum is that of independent particles, without local fields or spin–orbit coupling. The free electrons' damping isn't calculated, but taken as 0.1 eV. The transitions between bands are smeared by 0.1 eV, and their lifetimes, which would smooth peaks and dips, are left out.", "A reflectance is a flat surface's at normal incidence, and the colour is that of its mirror reflection in daylight. They and ε are means over polarisations. The film is free-standing and has that mean ε, and the sunlight is AM1.5G. The sphere is far smaller than the wavelength, and a value for a range is a mean over photon energy.", "The lowest plasmon is taken as the first energy at which ε₁ rises through zero with an ε₂ under 2, or under 5 if that zero is sharp. The strongest peak of energy loss can lie far higher. Over 8 eV ε₁ often grazes zero, so the plasmon can be many eV wide, and another zero could have counted. Its energy hasn't been tested against measurement.", "The remaining notes are on the crystal's structure and ground state.", "r²SCAN puts the magnetic metals Cr, Fe and Co too low in energy beside many of their compounds, so one that has been made can seem unstable, most of all where that element is among its competing phases."], "caution": "The crystal's structure or ground state is in some doubt; see the notes after the results.", "structure": {"cell": {"a": 5.201, "b": 5.199, "c": 5.195, "alpha": 102.34, "beta": 101.62, "gamma": 101.67}, "sites": [["Zr", "2i", 0.2186, 0.3093, 0.045], ["Zr", "2i", 0.2247, 0.8025, 0.5685], ["Co", "2i", 0.3255, 0.8416, 0.0963], ["Ni", "2i", 0.3345, 0.3236, 0.5688]], "relaxed_in": "r²SCAN", "starting_structure": "a calculated one from the Alexandria database"}, "values": {"unscreened_plasma_energy_of_free_electrons_eV": 3.8, "least_unscreened_plasma_energy_over_polarisations_eV": 3.52, "polarisation_of_plasmon_and_onset": "in the direction in which the crystal conducts best", "lowest_plasmon_eV": 16.07, "interband_onset_eV": null, "reflectance_percent": {"450 nm": 53, "550 nm": 57, "633 nm": 58, "650 nm": 59}, "permittivity_at_633_nm": {"ε1": -1.8, "ε2": 24}, "interband_ε2": {"0.5 eV": 64, "0.75 eV": 46, "1 eV": 41, "1.25 eV": 37, "1.5 eV": 32, "2 eV": 23, "3 eV": 17, "5 eV": 11}, "plasmonic_quality_−ε1/ε2_at_633_nm": 0.08, "colour_CIELAB": {"L*": 80, "a*": 0, "b*": 3, "C*": 3}, "sunlight_absorbed_by_an_opaque_piece_percent": 39, "daylight_through_a_10_nm_film_percent": 20, "width_of_hyperbolic_range_eV": 0.0, "absorption_of_a_small_sphere_in_water_um2_per_um3": {"400 to 700 nm": 13, "700 to 1350 nm": 4.2}, "mean_interband_ε2_from_800_to_2500_nm": 42}, "ground_state": {"method": "r²SCAN", "program": "dft", "energy_above_hull_meV_per_atom": 60, "magnetic_order": "none"}, "notes_on_the_results": {"notes": ["The free electrons' plasma energy is 3.80 eV (4.0 at 12° from b, 3.9 along c and 3.5 nearly perpendicular to the bc plane). The plasmon is given for light polarised in the direction in which the crystal conducts best. With the transitions between bands, the lowest plasmon lies at 16.07 eV, where that polarisation's ε₁ rises through zero and ε₂, with the free electrons' part, is 0.74.", "For light polarised in the direction in which the crystal conducts best, the ε₂ of the transitions between bands is already over 1 at 0.3 eV, the lowest energy that is looked at, so no onset is given. A clear window, in which it stays under 1 just above the plasmon, is looked for only where the plasmon lies under 5 eV.", "At 633 nm, by axis, ε is −7.2 + 23i at 46° from c, 0.49 + 24i at 43° from b and 1.3 + 24i at 38° from a. Depending on the polarisation, the reflectance runs from 55 to 62%, a contrast of 7 points.", "The absorption of a small sphere of it in water has no strong, clear peak between 0.5 and 5 eV, but rises to 47 μm² per μm³ by 5 eV. The sphere's plasmon needs ε₁ near −3.5 and a small ε₂.", "From 0.87 eV to 2.34 eV, ε₁ is negative for one polarisation and positive for another. But to count as hyperbolic it has to be larger in size than ε₂ in both, and no such range is 0.05 eV wide. Within that stretch it comes nearest at 2.16 eV, where ε is −4.2 + 21i at 34° from c and 2.3 + 22i nearly perpendicular to the bc plane.", "The remaining notes are on the crystal's structure and ground state.", "Another structure of this formula, one from the Materials Project in space group Amm2, lies 13 meV per atom below the crystal."]}, "run_times": {"this_property": ["r²SCAN single point with independent-particle optics (8 atoms, 567 k-points, 141 bands, k·p interpolation between the k-points): 83 s on 16 vCPUs (AMD EPYC)."]}}